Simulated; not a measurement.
{"formula": "Ta3GaC2", "space_group": "P6_3/mmc", "property": "dilute substitutional solute", "of": {"solute": "Nb"}, "method": {"name": "r²SCAN supercell, relaxed in a fixed cell and corrected for its strain", "program": "dft", "known_error": "In pure non-magnetic metals, plain r²SCAN missed 22 measured heats of solution by 0.13 eV on average and up to 0.5, 32 changes of volume by 0.6 Å³ and up to 3.8, with transition metals' the worst, and 18 bindings with a vacancy by 0.07 eV and up to 0.2, and all three heats at saturation were 0.3 to 0.7 eV too high; no compound was checked."}, "notes": ["One atom of Nb took the place of one of Ta or Ga or C in a supercell of 108 atoms that repeats every 9.3 Å, and the atoms were relaxed in the fixed cell. Each of four unlike sites was calculated.", "An element's sites are numbered in the order in which the structure lists them.", "The values leave out spin–orbit coupling."], "structure": {"cell": {"a": 3.095, "c": 18.964}, "sites": [["Ta", "2a", 0, 0, 0], ["Ta", "4f", "1/3", "2/3", 0.1354], ["Ga", "2b", 0, 0, 0.25], ["C", "4f", "1/3", "2/3", 0.5689]], "relaxed_in": "r²SCAN", "starting_structure": "a calculated one, made by putting other elements into a structure from the Materials Project or the Crystallography Open Database and relaxing it with the learned potential PET-OMat"}, "values": {"replaces": "Ta", "site": ["Ta", "4f", "1/3", "2/3", 0.1354], "heat_of_solution_from_its_element_eV": -1.06, "chemical_potential_of_the_replaced_atom_for_that_heat_from_its_element_eV": -0.95, "heat_of_solution_at_saturation_eV": -0.02, "change_of_volume_Å3_per_solute_atom": 0.3}, "ground_state": {"method": "r²SCAN", "program": "dft", "energy_above_hull_meV_per_atom": 0, "magnetic_order": "none"}, "notes_on_the_results": {"notes": ["Its heat of solution on Ta2 is −1.06 eV, counted from bcc Nb (space group Im-3m), so dissolving it gives off heat. That is for the growth of the host that favours the solute most, with a chemical potential, counted from the element at 0 K, of −0.95 eV for Ta, in equilibrium with elemental Ga and solid Ta₄GaC₃ from our own calculations. The heat would be −0.84 eV on Ta1, 1.09 eV on Ga and 3.10 eV on C, in the growth that favours each. So those differences needn't be site preferences. The Nb prefers the site of Ta2 to that of Ga by 2.43 eV where the host is grown poorest in Ta, and the site of Ta2 to that of Ga by 1.83 eV where it is poorest in Ga or C. At saturation the heat on Ta2 is −0.02 eV, with chemical potentials, counted from the elements at 0 K, of −0.67 eV for Nb and −0.59 eV for Ta, in equilibrium with solid TaNb₂GaC₂ from our own calculations. That heat depends on how stable solid TaNb₂GaC₂ really is, for which only a predicted structure was used. With little or no cost even then, it may dissolve far beyond the dilute limit, or form a compound that isn't listed.", "With the Nb on Ta2, relaxing moves the nearest atoms: 3 C by 0.01 Å outwards. The Nb stays on the site, and as nearest neighbours has 3 C at 2.21 Å. By the cell's stress and the host's bulk modulus, each atom of Nb would swell the crystal by 0.3 Å³, or 2% of a mean atom's volume. The Nb has next to no moment.", "On Ta1 the Nb would change the volume by +0.2 Å³, and has 6 C at 2.23 Å. On Ga it would change the volume by +4.7 Å³, and has 6 Ta at 2.79 to 3.02 Å and 6 Ga at 2.85 to 3.19 Å. On C it would change the volume by +13.3 Å³, ends 2.02 Å off the site, and has 2 C at 2.18 Å.", "No site between the atoms was calculated. Each cell was relaxed again after the Nb had been pushed 0.3 Å off its place, so that no symmetry could hold it. That lowered the cell's energy by 0.07 eV for the lone Nb on Ga and 6.65 eV for the lone Nb on C, and the results above are for those forms. A lower form may still have been missed. Zero-point motion and the entropy of vibrations are left out."]}, "run_times": {"this_property": ["Choice of a supercell: 2 s on 16 vCPUs (AMD EPYC).", "r²SCAN single point, 3 runs (12 atoms, 1,323 k-points): 25 to 34 s each on 4 vCPUs (Intel Xeon), summing to 93 s.", "r²SCAN single point, 12 runs (108 atoms): from 2.7 min (18 k-points, spin-polarised) to 19 min (147 k-points) on 16 vCPUs (Intel Xeon), summing to 79 min.", "r²SCAN relaxation in a fixed cell, 14 runs (108 atoms, 18 k-points): from 25 s (3 steps) to 12 min (19 steps) on 16 vCPUs, summing to 51 min.", "Together these used 35 vCPU-hours.", "Its runs, timed or not, include those on the perfect crystal, but not any shared ones behind its elements' energies and its competing phases."]}}